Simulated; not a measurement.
{"formula": "ZnCo2Se4", "space_group": "Fd-3m", "property": "spin–orbit splittings at the band edges", "method": {"name": "r²SCAN with spin–orbit coupling", "program": "dft", "known_error": "In our tests on 11 semiconductors with no atom heavier than tellurium, r²SCAN's split-off energies were typically 5% under the measured ones (in Carrier and Wei, arXiv:cond-mat/0403409), while its gaps are usually too narrow, and its spin splittings have had only one test against measurement (Sakano et al., arXiv:1205.3005)."}, "notes": ["The bands, and so the gap, were made self-consistent with spin–orbit coupling, with no atom moved.", "The crystal has an inversion, which with time reversal keeps every level twofold, so no band's spins are split.", "Coordinates of k are in the reciprocal axes of the conventional cell."], "caution": "The crystal's structure or ground state is in some doubt; see the notes after the results.", "structure": {"origin_choice": 2, "cell": {"a": 10.116}, "sites": [["Zn", "8a", 0.125, 0.125, 0.125], ["Co", "16d", 0.5, 0.5, 0.5], ["Se", "32e", 0.2644, 0.2644, 0.2644]], "relaxed_in": "r²SCAN", "starting_structure": "a calculated one from the Alexandria database"}, "values": {"r²SCAN_gap_without_the_coupling_eV": 0.49, "r²SCAN_gap_with_the_coupling_eV": 0.34, "valence_top_at": "Γ", "conduction_bottom_at": "near k = (0.88, 0, 0)", "valence_split_off_energy_eV": 0.47, "valence_spin_splitting_meV": 0, "valence_spin_splitting_coefficient_α_eV_Å": 0, "conduction_spin_splitting_meV": 0, "conduction_spin_splitting_coefficient_α_eV_Å": 0}, "ground_state": {"method": "r²SCAN", "program": "dft", "energy_above_hull_meV_per_atom": 24, "magnetic_order": "none"}, "notes_on_the_results": {"notes": ["Without the coupling, the valence edge at Γ is a threefold level. With it, the edge there is fourfold, counting spins, and a twofold level lies 472 meV lower, which is the split-off energy.", "Without the coupling, the conduction edge isn't a threefold level that lies clear of the other bands, so it gets no split-off energy.", "The remaining notes are on the crystal's structure and ground state.", "In r²SCAN, a gap as narrow as this crystal's is often half the real one, or less."]}, "run_times": {"this_property": ["r²SCAN+SOC single point with band energies (14 atoms, 4×4×4 k-mesh, with a search for the band edges over many further k-points): 13 s on 16 vCPUs (AMD EPYC)."]}}